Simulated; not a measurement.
{"title": "HF breaking the last Si–N back bond of (*N)SiF₃, on β-Si₃N₄(0001) with 6.0 OH and 6.0 NH per nm² (after 2 HF)", "sort": "cleavage of the last back bond", "process": "chemical etching, by neutral molecules or atoms in a vacuum, with no ions, light or solvent", "equation": "(*N)SiF₃ + HF(g) → *NH + SiF₄(g)", "notation": "A star marks an atom that is bound to the rest of the solid, a dot a dangling bond, and (g) one molecule or atom in the gas.", "surface": "β-Si₃N₄(0001) with 6.0 OH and 6.0 NH per nm². On the reacting Si atom, F took the place of OH. The surface had already been through (*N)₂(*NH)SiF + HF(g) → (*N)₂SiF₂···*NH₂. Then came (*N)₂SiF₂ + HF(g) → (*N)SiF₃ + *NH. Each earlier step gave the lowest such product that a search found, whatever its barrier.", "molecules": ["HF, hydrogen fluoride"], "series": [{"series": "A molecule breaks one of a surface atom's bonds (the proton's relay: none; the surface: β-Si₃N₄(0001) with 6.0 OH and 6.0 NH per nm²; the site: 1; the bond: to *N (a back bond); the atom's end groups: F₃; the atom's bonds to the solid: 1; the earlier steps: 2 × HF)", "what_changes": "the etchant", "here": "HF"}, {"series": "A molecule breaks one of a surface atom's bonds (the etchant: HF; the surface: β-Si₃N₄(0001) with 6.0 OH and 6.0 NH per nm²; the site: 1; the bond: to *N (a back bond); the atom's end groups: F₃; the atom's bonds to the solid: 1; the earlier steps: 2 × HF)", "what_changes": "the proton's relay", "here": "none"}, {"series": "A molecule breaks one of a surface atom's bonds (the etchant: HF; the proton's relay: none; the atom's end groups: F₃; the atom's bonds to the solid: 1; the earlier steps: 2 × HF; the kind of bond: one to the solid)", "what_changes": "the surface and its site", "here": "β-Si₃N₄(0001) with 6.0 OH and 6.0 NH per nm²; site 1; (*N)SiF₃; bond to *N (a back bond)"}, {"series": "A molecule breaks one of a surface atom's bonds (the etchant: HF; the proton's relay: none; the surface: β-Si₃N₄(0001) with 6.0 OH and 6.0 NH per nm²; the site: 1; the atom's end groups at first: F; the kind of bond: one to the solid; the earlier steps' gas: HF)", "what_changes": "the number of earlier steps on that atom, and where an atom has unlike bonds the one that breaks", "here": "2, (*N)SiF₃, bond to *N (a back bond)"}], "method": {"slab": "The slab was cut from the bulk crystal, with five atomic planes. Its lowest layers are held at the bulk's places, and their cut bonds are capped with H. Its top was annealed with the learned potential PET-MAD-S 1.6, and r²SCAN+rVV10 then chose among several forms. For this record DFT relaxed all but the 60 held atoms of the slab's 153 (Si₄₅N₆₀H₃₇O₈F₃), in a periodic cell of 13.16 by 13.16 Å at 120° (1.50 nm²) that is 25 Å high. The cell's sides and the held atoms' places were set beforehand, with our DFT code, another plane-wave PAW code.", "dft": "Plane-wave PAW DFT in VASP 6.6.1, with a cutoff of 500 eV, the Γ point alone, Gaussian smearing of 0.01 eV and a dipole correction. Each gas is one molecule in a box, at the same cutoff. The PAW datasets are VASP's F_GW_new, H_GW, N_GW_new, O_GW_new and Si, whose projectors are applied in real space on slabs. Structures were converged on r²SCAN+rVV10's own forces, to 0.03 eV/Å unless a doubt says otherwise, by our optimiser, in which a learned potential only chooses the next point. Each energy is then a single point from a fresh start, with its total moment held at a whole number. Where a closed shell on a slab had orbitals that polarise easily, or a narrow gap, a start with opposed moments was tried too, and a triplet if that won, if the gap was narrow or, in r²SCAN+rVV10, if one atom had filled and empty levels close together. A molecule with a small gap was tried at other total moments. Other methods began from r²SCAN+rVV10's moments, and on a slab kept an open shell's total. The lowest state is given, and that search can miss a lower one. The values in HSE06-D3(BJ), rev-vdW-DF2 and RPBE are such single points on r²SCAN+rVV10's structures, and not those methods' own minima or saddles. RPBE has no dispersion term, so can put a state that dispersion binds, as it does a large adsorbed molecule, far too high. Short launches in RPBE start each run, seed its spins, and print the charges of r²SCAN+rVV10's orbitals, which they then hold still. Their energies and forces, of which VASP can warn, aren't used. HSE06's exact exchange is on VASP's coarser grid (PRECFOCK = Fast), which by an estimate puts about 1% of such cases off by 0.02 to 0.05 eV, or over 10% of a small value.", "search": "Paths were searched with the potential PET-MAD (PET-MAD-S 1.6, learned from r²SCAN without spin), with D3(BJ) added. From 1 choice of reacting atoms it relaxed 172 poses with the bonds half made, tried to climb from 22 of them to saddles, and drove the bonds from 16 other starts, and found 37 paths, repeats included. 5 of the lowest paths were then tried in DFT. The record gives one that runs downhill from the gas if there is one, and otherwise the lowest, preferring those without side reactions. Each saddle has a negative curvature in DFT, and was followed down on both sides. A lower path, or another reaction altogether, may exist. Any barrier between the gas and the path's start wasn't searched for in DFT. Beside those counts, a second search from 32 new starts, with another learned potential, offered DFT two further paths. The lowest product was also sought by a second search, from new starts. Adsorbed forms were then sought again, by 114 relaxations on PET-MAD, this time also keeping those in which a proton passes to a base. Some began on the nearby NH₂ groups, which was only tried for hydrogen halides. DFT relaxed none of the new forms.", "clusters": "A value “on a cluster” is the slab's in HSE06-D3(BJ), plus the named method's less HSE06-D3(BJ)'s on H7F4NSi3, which is cut from each structure around the reacting atoms, with H on its 6 cut bonds. A gas is its own cluster. Those runs are PySCF's, all-electron and scalar-relativistic (X2C), with density fitting and no counterpoise correction. The functionals are in x2c-TZVPPall with added diffuse functions, and the VV10 and rVV10 terms are evaluated on densities that were converged without them. CCSD(T) is on restricted Hartree–Fock orbitals in x2c-TZVPPall, with a frozen core, and without the empty natural orbitals that MP2 and HSE06 hardly fill. MP2 adds those orbitals and the step to x2c-QZVPPall with diffuse functions, without extrapolating. Whatever the cluster leaves out, such as most of a molecule's binding by dispersion, stays the hybrid's. As a test of the cut, the change from r²SCAN+rVV10 to HSE06-D3(BJ) in the barrier differs by 0.01 eV between cluster and slab, or 1% of that value. In six steps of deposition, ωB97M-V's values on a cluster lay a mean 0.07 eV (6%) from its values on the whole slab in our DFT code, mostly binding more, and 0.19 eV (25%) for one adsorption.", "zero_point_terms": "They are harmonic, from the vibrations of 9 atoms at and around the reacting bonds, with all the others held. DFT's are from central differences of 0.03 Å, which soften the turning of an X–H, so that a free H₂'s or HF's reads up to about 200i cm⁻¹. "}, "known_errors": ["Where 17 saddles from the same search were set against experiments, mostly for small molecules on silicon and metals, r²SCAN+rVV10's energy from the gas was off by 0.38 eV on average (70% of their mean size), and too low in 16. Against seven measured activation energies of eliminations from silanes, halodisilanes and germanes in the gas, r²SCAN+rVV10 with zero-point terms was off by 0.18 eV on average (8%), and missed our mark on the changes between like reactions (0.28 eV off, or about 100% of their mean size). On those molecules ωB97M-V (7%) and CCSD(T) (5%) met our marks. The highest step of one atom's removal didn't predict the measured activation energies of eight whole etches of Si and SiO₂, and missed our mark. Three of those, all by halogens or their atoms, had a stage for which no path to a stable product was found, and the other five were off by 0.8 eV on average (about 80%). These checks, and any counts of repeated searches, are from calculations in our DFT code, another code. The quickest 26 of 28 steps that were searched afresh in both codes had the same sort of outcome, though in one a search found only a part of the path. Their r²SCAN+rVV10 barriers and other energies differed by a mean 0.018 eV (under 2%), and by at most 0.05 eV but for two reaction energies (0.13 and 0.28 eV), whose searches probably found different products. The other 2 weren't compared.", "In a random 44 steps with a whole barrier, a harder search from another seed moved that by a mean 0.04 eV (3%), and lowered no highest saddle by over 0.05 eV, but in two it found only a barrier 0.3 or 0.5 eV (5 or 48%) higher. Of eight with a partial or stray path, it lowered one by 1.05 eV (75% of those barriers' mean). Of 11 with no barrier, it gave a saddle in one. ", "Energies are electronic ones, extrapolated to no smearing, with no zero-point, thermal or entropy terms and no spin–orbit coupling. They hold for this slab and coverage, and the slab's size wasn't varied for this case.", "A lower adsorbed form may still lie nearby. ", "A surface that earlier steps prepared may not be in its lowest form. "], "doubts": ["Some of these results are doubtful; see the notes after them."], "reacting_bonds": {"mechanism_searched": "The reacting Si atom gains F, and the N atom from which it parts gains H.", "site_and_mechanism": "directly", "bonds_to_form": ["Si85–F154", "N94–H155"], "bonds_to_break": ["F154–H155", "Si85–N94"]}, "outcome": "Two saddles were found on the path.", "values": [{"quantity": "barrier", "definition": "The energy of saddle 1 less that of the adsorbed complex. It's the path's largest rise from a minimum to a later saddle. The path itself starts 0.78 eV above the latter, and no barrier between those two was calculated.", "eV": {"r²SCAN+rVV10": 0.93, "CCSD(T) on a cluster": 1.18, "HSE06-D3(BJ)": 1.07, "rev-vdW-DF2": 0.92, "RPBE": 1.18, "ωB97M-V on a cluster": 1.07}, "agreement": "The slab's 3 methods with dispersion span 0.15 eV, or 16% of r²SCAN+rVV10's value.", "zero_point_term_to_add_eV": {"r²SCAN+rVV10": -0.01}}, {"quantity": "saddle's energy from the gas", "definition": "The energy of saddle 1 less that of the reactants apart. It's negative where the saddle lies below the gas's level.", "eV": {"r²SCAN+rVV10": 0.25, "CCSD(T) on a cluster": 0.57, "HSE06-D3(BJ)": 0.46, "rev-vdW-DF2": 0.3, "RPBE": 0.82, "ωB97M-V on a cluster": 0.46}, "agreement": "The slab's 3 methods with dispersion agree on the sign, and span 0.21 eV, or 84% of r²SCAN+rVV10's value. RPBE, without dispersion, has the same sign as r²SCAN+rVV10.", "zero_point_term_to_add_eV": {"r²SCAN+rVV10": 0.08}}, {"quantity": "reverse barrier", "definition": "The energy of saddle 1 less that of the path's end. It's the largest such rise on the way back from the path's end.", "eV": {"r²SCAN+rVV10": 1.29, "CCSD(T) on a cluster": 1.57, "HSE06-D3(BJ)": 1.4, "rev-vdW-DF2": 1.24, "RPBE": 1.8, "ωB97M-V on a cluster": 1.43}, "agreement": "The slab's 3 methods with dispersion span 0.16 eV, or 12% of r²SCAN+rVV10's value.", "zero_point_term_to_add_eV": {"r²SCAN+rVV10": -0.03}}, {"quantity": "adsorption energy", "definition": "The energy of the adsorbed complex less that of the reactants apart. It's negative where the gas binds, before it reacts. Only places near the reacting sites were searched.", "eV": {"r²SCAN+rVV10": -0.68, "CCSD(T) on a cluster": -0.6, "HSE06-D3(BJ)": -0.61, "rev-vdW-DF2": -0.63, "RPBE": -0.36, "ωB97M-V on a cluster": -0.61}, "agreement": "The slab's 3 methods with dispersion agree on the sign, and span 0.07 eV, or 10% of r²SCAN+rVV10's value. RPBE, without dispersion, has the same sign as r²SCAN+rVV10.", "zero_point_term_to_add_eV": {"r²SCAN+rVV10": 0.08}}, {"quantity": "reaction energy", "definition": "The energy of the products apart less that of the reactants apart. It's negative where the step releases energy. The surface after was relaxed from this path's end, and may not be in its lowest form.", "eV": {"r²SCAN+rVV10": -0.74, "CCSD(T) on a cluster": -0.75, "HSE06-D3(BJ)": -0.67, "rev-vdW-DF2": -0.73, "RPBE": -1.2, "ωB97M-V on a cluster": -0.7}, "agreement": "The slab's 3 methods with dispersion agree on the sign, and span 0.07 eV, or 9% of r²SCAN+rVV10's value. RPBE, without dispersion, has the same sign as r²SCAN+rVV10.", "zero_point_term_to_add_eV": {"r²SCAN+rVV10": 0.08}}, {"quantity": "reaction energy before anything leaves", "definition": "The energy of the path's end less that of the reactants apart.", "eV": {"r²SCAN+rVV10": -1.04, "CCSD(T) on a cluster": -0.99, "HSE06-D3(BJ)": -0.94, "rev-vdW-DF2": -0.94, "RPBE": -0.98, "ωB97M-V on a cluster": -0.97}, "agreement": "The slab's 3 methods with dispersion agree on the sign, and span 0.10 eV, or 10% of r²SCAN+rVV10's value. RPBE, without dispersion, has the same sign as r²SCAN+rVV10.", "zero_point_term_to_add_eV": {"r²SCAN+rVV10": 0.11}}, {"quantity": "desorption energy of what leaves", "definition": "The energy of the products apart less that of the path's end. It includes the surface's relaxation afterwards, and no barrier to it was searched for.", "eV": {"r²SCAN+rVV10": 0.31, "CCSD(T) on a cluster": 0.24, "HSE06-D3(BJ)": 0.26, "rev-vdW-DF2": 0.21, "RPBE": -0.22, "ωB97M-V on a cluster": 0.27}, "agreement": "The slab's 3 methods with dispersion agree on the sign, and span 0.10 eV, or 32% of r²SCAN+rVV10's value. RPBE, without dispersion, has the opposite sign to r²SCAN+rVV10.", "zero_point_term_to_add_eV": {"r²SCAN+rVV10": -0.03}}], "rate_constants": {"about": "log₁₀ of rates in s⁻¹ over one saddle at one site, by harmonic transition-state theory. Each takes its method's energies, and r²SCAN+rVV10's quantum vibrations of the atoms that the zero-point terms cover, with those under 50 cm⁻¹ raised to that. The spread is that of the methods with dispersion. It isn't the whole error, since tunnelling, other paths, anharmonic motion and the other atoms' entropy are left out. None is given where a barrier is too low for the theory, or from a molecule that the method binds by under 3kT. They haven't been checked against measurements, and aren't rates of growth or etching.", "tables": [{"of": "From the gas over saddle 1. It's for a free site and an ideal gas at 1 Torr, and holds while adsorbed molecules mostly desorb again. None is given where they would mostly fill the site.", "rates": [{"celsius": 25, "log10_per_second": {"r²SCAN+rVV10": null, "CCSD(T) on a cluster": -8.5, "HSE06-D3(BJ)": -6.6, "rev-vdW-DF2": -3.9, "RPBE": -12.8, "ωB97M-V on a cluster": -6.6}}, {"celsius": 250, "log10_per_second": {"r²SCAN+rVV10": -1.0, "CCSD(T) on a cluster": -4.1, "HSE06-D3(BJ)": -3.0, "rev-vdW-DF2": -1.5, "RPBE": -6.5, "ωB97M-V on a cluster": -3.0}, "spread_in_decades": 3.1}, {"celsius": 600, "log10_per_second": {"r²SCAN+rVV10": 0.1, "CCSD(T) on a cluster": -1.7, "HSE06-D3(BJ)": -1.1, "rev-vdW-DF2": -0.1, "RPBE": -3.2, "ωB97M-V on a cluster": -1.1}, "spread_in_decades": 1.8}]}, {"of": "From the adsorbed complex over saddle 1. The molecule can desorb instead, so this doesn't rank gases by how readily they react.", "rates": [{"celsius": 25, "log10_per_second": {"r²SCAN+rVV10": -3.8, "CCSD(T) on a cluster": -7.9, "HSE06-D3(BJ)": -6.1, "rev-vdW-DF2": -3.6, "RPBE": -8.0, "ωB97M-V on a cluster": -6.2}, "spread_in_decades": 4.3}, {"celsius": 250, "log10_per_second": {"r²SCAN+rVV10": 2.9, "CCSD(T) on a cluster": 0.6, "HSE06-D3(BJ)": 1.6, "rev-vdW-DF2": 3.0, "RPBE": 0.5, "ωB97M-V on a cluster": 1.5}, "spread_in_decades": 2.4}, {"celsius": 600, "log10_per_second": {"r²SCAN+rVV10": 6.5, "CCSD(T) on a cluster": 5.0, "HSE06-D3(BJ)": 5.7, "rev-vdW-DF2": 6.5, "RPBE": 5.0, "ωB97M-V on a cluster": 5.6}, "spread_in_decades": 1.5}]}, {"of": "Backwards from the path's end over saddle 1. The molecule can desorb instead, so this doesn't rank gases by how readily they react.", "rates": [{"celsius": 25, "log10_per_second": {"r²SCAN+rVV10": -10.5, "CCSD(T) on a cluster": -15.1, "HSE06-D3(BJ)": -12.2, "rev-vdW-DF2": -9.6, "RPBE": null, "ωB97M-V on a cluster": -12.8}, "spread_in_decades": 5.5}, {"celsius": 250, "log10_per_second": {"r²SCAN+rVV10": -1.5, "CCSD(T) on a cluster": -4.1, "HSE06-D3(BJ)": -2.5, "rev-vdW-DF2": -0.9, "RPBE": null, "ωB97M-V on a cluster": -2.8}, "spread_in_decades": 3.2}, {"celsius": 600, "log10_per_second": {"r²SCAN+rVV10": 3.3, "CCSD(T) on a cluster": null, "HSE06-D3(BJ)": 2.7, "rev-vdW-DF2": null, "RPBE": null, "ωB97M-V on a cluster": 2.5}}]}]}, "notes": ["The search met a form of the surface 0.10 eV below the one that it began from, and energies count from the lower. A state that doesn't share that form may be too high by about as much.", "A separate search over sites and conformers found no product of this equation alone that lies more than 0.05 eV below this path's."], "states": {"about": "All of these are r²SCAN+rVV10's, unless a key names another method. An atom's number is its place in the cell, and a bonded neighbour is any atom within about 1.3 times the sum of the covalent radii, which at a saddle can be a mere contact. Energies count from the surface before the step, with any arriving gas far away. An imaginary wavenumber is from DFT's curvature along a direction that the optimiser's model gave, so its size is roughly a lower limit. Stiff vibrations are the harmonic ones above 1300 cm⁻¹, of the atoms around the reacting bonds alone. A slab's gap and edges are those of the whole thin slab at its k-points, surface states and underside included, so they aren't the material's own. Where a molecule has no bound empty level, its LUMO is a state of its box. The dipole is the whole cell's, and is positive where its positive end is on top. Bader's charges are from VASP's smooth valence density, in basins that critic2 found, and in tests lay up to 0.23 e from those of our DFT code (about 6% of Si's, and 10% of H's). ", "in_order": [{"state": "the surface before the step", "is": "a minimum", "lengths_Å": {"Si85–N94": 1.71}, "bonded_neighbours_Å": {"Si85": "F149 1.57, F150 1.57, F152 1.59, N94 1.71", "N94": "Si85 1.71, Si91 1.75, Si88 1.77"}, "bader_charges_e": {"Si85": 3.24, "N94": -2.3}, "gap_eV": {"r²SCAN+rVV10": 4.61, "HSE06-D3(BJ)": 5.02}, "band_edges_from_the_vacuum_eV": {"r²SCAN+rVV10": {"highest_filled": -6.73, "lowest_empty": -2.12}, "HSE06-D3(BJ)": {"highest_filled": -7.38, "lowest_empty": -2.36}}, "dipole_e_Å": -1.31}, {"state": "the arriving gas", "is": "a molecule of HF", "lengths_Å": {"F154–H155": 0.92}, "stiff_vibrations_per_cm": [4055], "bonded_neighbours_Å": {"F154": "H155 0.92", "H155": "F154 0.92"}, "bader_charges_e": {"F154": -0.77, "H155": 0.77}, "homo_lumo_gap_eV": {"r²SCAN+rVV10": 9.72, "HSE06-D3(BJ)": 10.73}}, {"state": "the adsorbed complex", "is": "a minimum off the path, the lowest that was found with the gas whole, which may lie at another site", "energy_eV": -0.68, "lengths_Å": {"F154–H155": 0.97, "H155–O138": 1.56, "F154–H148": 1.71}, "stiff_vibrations_per_cm": [3056], "bonded_neighbours_Å": {"O138": "H141 1.02, Si89 1.65", "H148": "O145 0.98", "F154": "H155 0.97", "H155": "F154 0.97"}, "bader_charges_e": {"O138": -1.49, "H148": 0.71, "F154": -0.81, "H155": 0.77, "sum over the atoms from the gas": -0.04}, "gap_eV": {"r²SCAN+rVV10": 4.64, "HSE06-D3(BJ)": 5.02}, "dipole_e_Å": -1.42}, {"state": "the path's start", "is": "a minimum", "energy_eV": 0.1, "lengths_Å": {"Si85–F154": 2.89, "N94–H155": 1.66, "F154–H155": 0.98, "Si85–N94": 1.75}}, {"state": "saddle 1", "is": "a saddle", "energy_eV": 0.25, "lengths_Å": {"Si85–F154": 2.68, "N94–H155": 1.08, "F154–H155": 1.49, "Si85–N94": 1.8}, "angles_deg": {"H155–F154–Si85": 52, "N94–Si85–F154": 63, "F154–H155–N94": 147, "Si85–N94–H155": 92}, "stiff_vibrations_per_cm": [1328, 2570], "bonded_neighbours_Å": {"Si85": "F152 1.56, F150 1.56, F149 1.57, N94 1.80", "N94": "H155 1.08, Si85 1.80, Si91 1.83, Si88 1.85", "F154": "none", "H155": "N94 1.08"}, "bader_charges_e": {"Si85": 3.24, "N94": -2.14, "F154": -0.81, "H155": 0.57}, "gap_eV": {"r²SCAN+rVV10": 4.63, "HSE06-D3(BJ)": 5.0}, "dipole_e_Å": -1.31}, {"state": "intermediate 1", "is": "a minimum", "energy_eV": -0.42, "lengths_Å": {"Si85–F154": 1.71, "N94–H155": 1.02, "F154–H155": 2.16, "Si85–N94": 1.94}}, {"state": "saddle 2", "is": "a saddle", "energy_eV": -0.35, "lengths_Å": {"Si85–F154": 1.67, "N94–H155": 1.03, "F154–H155": 2.26, "Si85–N94": 2.07}, "angles_deg": {"H155–F154–Si85": 75, "N94–Si85–F154": 80, "F154–H155–N94": 87, "Si85–N94–H155": 99}, "stiff_vibrations_per_cm": [3285], "bonded_neighbours_Å": {"Si85": "F150 1.59, F152 1.60, F149 1.61, F154 1.67, N94 2.07", "N94": "H155 1.03, Si91 1.79, Si88 1.80, Si85 2.07", "F154": "Si85 1.67", "H155": "N94 1.03"}, "bader_charges_e": {"Si85": 3.26, "N94": -2.03, "F154": -0.86, "H155": 0.48}, "gap_eV": {"r²SCAN+rVV10": 4.65, "HSE06-D3(BJ)": 5.02}, "dipole_e_Å": -1.63}, {"state": "the path's end", "is": "a minimum", "energy_eV": -1.04, "lengths_Å": {"Si85–F154": 1.57, "N94–H155": 1.01, "F154–H155": 2.75, "Si85–N94": 3.41}, "stiff_vibrations_per_cm": [3588], "bonded_neighbours_Å": {"Si85": "F149 1.55, F152 1.56, F150 1.57, F154 1.57", "N94": "H155 1.01, Si91 1.71, Si88 1.72", "F154": "Si85 1.57", "H155": "N94 1.01"}, "bader_charges_e": {"Si85": 3.29, "N94": -1.99, "F154": -0.84, "H155": 0.45}, "gap_eV": {"r²SCAN+rVV10": 4.65, "HSE06-D3(BJ)": 5.02}, "dipole_e_Å": -1.02}, {"state": "the surface after the step", "is": "a minimum", "lengths_Å": {"N94–H155": 1.02}, "stiff_vibrations_per_cm": [3506], "bonded_neighbours_Å": {"N94": "H155 1.02, Si91 1.72, Si88 1.72", "H155": "N94 1.02"}, "bader_charges_e": {"N94": -1.97, "H155": 0.44}, "gap_eV": {"r²SCAN+rVV10": 4.64, "HSE06-D3(BJ)": 5.02}, "band_edges_from_the_vacuum_eV": {"r²SCAN+rVV10": {"highest_filled": -6.42, "lowest_empty": -1.78}, "HSE06-D3(BJ)": {"highest_filled": -7.06, "lowest_empty": -2.04}}, "dipole_e_Å": -1.05}, {"state": "the leaving gas", "is": "a molecule of SiF₄", "lengths_Å": {"Si85–F154": 1.56}, "bonded_neighbours_Å": {"Si85": "F152 1.56, F150 1.56, F149 1.56, F154 1.56", "F154": "Si85 1.56"}, "bader_charges_e": {"Si85": 3.3, "F154": -0.82}, "homo_lumo_gap_eV": {"r²SCAN+rVV10": 10.5, "HSE06-D3(BJ)": 11.51}}]}, "structures": {"about": "Positions in Å of the reacting groups and the atoms that hold them, with the vacuum along +z. The minima and saddles are r²SCAN+rVV10's. The slab is periodic in its plane, so two bonded atoms may be printed a cell apart.", "the path's start": "Si85 2.29 4.12 15.48; Si88 3.99 4.07 13.09; Si91 1.16 5.23 13.07; N94 2.30 4.02 13.72; F149 2.41 5.60 16.00; F150 0.99 3.46 16.06; F152 3.47 3.26 16.06; F154 2.14 1.47 14.33; H155 2.09 2.40 14.01", "saddle 1": "Si85 2.26 3.90 15.46; Si88 4.03 4.07 13.05; Si91 1.12 5.28 13.05; N94 2.28 4.00 13.67; F149 2.38 5.35 16.04; F150 0.93 3.26 15.96; F152 3.47 3.05 16.00; F154 2.11 1.58 14.11; H155 2.01 2.96 13.57", "saddle 2": "Si85 2.12 3.37 15.48; Si88 3.91 4.05 13.02; Si91 1.10 5.33 13.10; N94 2.18 3.96 13.50; F149 2.20 4.95 15.79; F150 0.59 3.02 15.71; F152 3.00 2.98 16.76; F154 2.52 1.91 14.76; H155 1.67 3.17 13.08", "the path's end": "Si85 2.25 3.19 16.64; Si88 3.95 4.04 13.05; Si91 1.15 5.21 13.04; N94 2.26 3.94 13.32; F149 2.37 4.74 16.58; F150 0.95 2.70 15.92; F152 2.22 2.73 18.13; F154 3.46 2.50 15.92; H155 1.91 3.08 13.72"}, "notes_on_the_results": {"doubts": ["The crystal's own narrow channels run straight through the slab, to its held back. Its lowest empty level lies at its back.", "The path's start lies 0.78 eV above the adsorbed complex. No path up to it was converged, so a higher saddle may lie there."]}, "run_times": ["search for the lowest product with the learned potential PET-MAD and D3(BJ), 4 runs (151 to 155 atoms): 343 to 839 s each on 16 vCPUs (AMD EPYC, Intel Xeon).", "relaxations with the learned potential PET-MAD and D3(BJ) (153 atoms): 761 s on 8 vCPUs (AMD EPYC).", "search for the step's paths with the learned potential PET-MAD and D3(BJ) (155 atoms): 6,691 s on 16 vCPUs (AMD EPYC).", "starts for a second search with the learned potential PET-MAD and D3(BJ) (155 atoms): 789 s on 8 vCPUs (AMD EPYC).", "searches for saddles and their ends with a learned potential, and not DFT (155 atoms): 97 s on one shared H100.", "single points on a second search's paths with the learned potential PET-MAD and D3(BJ) (155 atoms): 197 s on 4 vCPUs (Intel Xeon).", "first guesses at the step's saddles with the learned potential PET-MAD and D3(BJ) (155 atoms): 398 s on 16 vCPUs (Intel Xeon).", "relaxations with a learned potential, and not DFT (150 atoms): 25 s on one shared H100.", "checks of the proposed structures with the learned potential PET-MAD and D3(BJ) (155 atoms): 46 s on 8 vCPUs (Intel Xeon).", "search for adsorbed complexes with the learned potential PET-MAD and D3(BJ) (155 atoms): 525 s on 16 vCPUs (Intel Xeon).", "single points of a molecule or a capped cluster in HSE06-D3(BJ), ωB97M-V, r²SCAN+rVV10, in a triple-zeta basis, in PySCF, 8 runs (2 to 15 atoms): 10 to 148 s each on 8 vCPUs (AMD EPYC, Intel Xeon).", "CCSD(T) of a molecule or a capped cluster in a triple-zeta basis, with MP2 in a quadruple-zeta one, in PySCF, 5 runs (13 to 15 atoms): 152 to 412 s each on 16 vCPUs (AMD EPYC, Intel Xeon).", "CCSD(T) of a molecule or a capped cluster in a triple-zeta basis, with MP2 in a quadruple-zeta one, in PySCF, 3 runs (2 to 10 atoms): 10 to 56 s each on 8 vCPUs (AMD EPYC, Intel Xeon)."]}